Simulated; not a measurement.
{"film": "amorphous SrTiO₃", "gas": "H₂", "bond": "Ti–O", "reaction": "Ti–O + H₂ → Ti–H + H–O", "method": "Plane-wave PAW DFT in VASP 6.6.1, at Γ, in fixed periodic cells with one molecule and no spin. The learned potential PET-MAD, with D3(BJ), proposed paths from each bond's roomiest sides, chose the bonds that DFT repeats, and chose the optimiser's steps. r²SCAN+rVV10 converged every minimum and saddle on its own forces at 400 eV, and relaxed down both sides of each saddle. Vibrations, and the energies that an outcome or a doubt quotes, are also at those settings. The other energies are single points at those structures, at 600 eV and with harder PAW datasets for most non-metals, in r²SCAN+rVV10, r²SCAN, rev-vdW-DF2 and PBE0-D3(BJ), of which the last three may prefer other structures. The top and the products were also tried as a triplet and with opposed spins, in r²SCAN+rVV10.", "cells": "The film is modelled by 6 periodic cells, with no surface, which were chosen from 8 for a low energy and a wide gap. First the learned potential PET-MAD-S 1.6 quenched them from the melt at a median of about 60 K/ps, with springs to keep hot anions from pairing. r²SCAN, in an earlier build of our DFT code, then aged each by keeping whichever of over 100 local disturbances lowered it, and r²SCAN+rVV10 relaxed it to zero stress. This record uses 3 of them, with their atoms relaxed again in VASP.", "atoms_in_a_cell": {"O": 63, "Sr": 21, "Ti": 21}, "check_against_measurements": "These reactions missed our check against the literature, which is thin, and covers only H₂O and H₂ at Si–O, Ge–O, Si–Si and Si–N. With zero-point energies, r²SCAN+rVV10's lowest energies of reaction were 0.5 to 1.6 eV under four measured enthalpies, in silica, a sodium silicate and amorphous silicon, with one sign right. That mean error of 1.1 eV, or 530% of their size, misses both our first mark of 35% and the looser 0.3 eV that replaced it. Looking afterwards, we found each measured value between our lowest and typical ones, so these quickly made cells' most strained bonds are probably weaker than those that such measurements see. Only two of three measured orders were right, as H₂ came out harder to free from silicon than from its nitride. Two barriers met their mark of 25% on average, which says little: H₂'s release from silicon was 36% too high, and SiO₂'s typical barrier for H₂O matched a value that a model only extrapolates from the growth of cracks.", "known_errors": "In 14 such reactions of small molecules, all four functionals put the top too low against CCSD(T), by 0.16 to 0.23 eV on average (12 to 18%). So their agreement doesn't bound the error, and a rate may be 10³ to 10⁴ times too high at 25 °C, though tunnelling would raise the true one. Their energies of reaction were 0.03 to 0.05 eV off (4 to 8%). At 26 bonds in films, none of them a sulphide or selenide, our second DFT code agreed in r²SCAN+rVV10 to about 0.01 eV (1 to 2%). So did a 2×2×2 mesh, but for In₂O₃ and silicon's Si–Si, where it was 0.05 to 0.08 eV higher (3 to 13%). The search can miss the molecule's lowest pose near a bond, which leaves a barrier too low. The rest is by the learned potential. In a cell twice as wide, tops moved by 0.05 eV on average (3%) and products by 0.08 eV (13%), mostly down. The choice of random bonds leaves a typical value unsure by about 0.2 eV (11% of a top, and 27% of an energy of reaction), and a lowest value depends on these cells' few most strained bonds. The search is less sure in a film with a metal. In three of six such cases, twice the effort found a top or products 0.3 to 0.4 eV lower (about half the lowest values' mean size). It moved medians by up to 0.4 eV (45% of their mean size) for H₂O, and by up to 1.9 eV (160%) for HBr in Al₂O₃, so a large molecule's typical values in a dense film mean little.", "definitions": "The molecule H–Y splits across one of the film's bonds M–X, to give M–Y and X–H. Here M is Ti, X is O, and Y is the molecule's other H. At a metal, Y usually ends among several cations, of which M is only one and needn't be the nearest, so a film's different bonds can give much the same products. H₂ might instead reduce the cations, with both H on O, which wasn't searched, and may end far lower. Energies over the free gas include the strain of making room in a cell of fixed volume, which a surface would spare, and which can outweigh the bonds' own energies in a dense film or for a large molecule. The molecule reacts alone, inside the film. A second molecule, a surface, a charge or a radical can lower the barrier greatly. Other reactions, as where H goes to an atom that isn't bonded to M, weren't searched, and may be easier or end lower. These products too may lie lower once they have moved further apart. The top is the path's highest saddle, and the barrier counts from the lowest minimum found before it, which is usually the intact molecule near the bond or bound to M. Its way through the film to that minimum isn't included, and may be the slower step. The potential also proposed other forms of the molecule and of the products near the path's two ends, and the ways between those and the path weren't followed. The energy of reaction is that of the products' lowest form found. Where the film relaxed lower once the gas was taken away, energies count from that. Rates are for one bond, by harmonic transition-state theory, with no tunnelling or back reaction. Only the molecule, M, X and X's own H vibrate, none more softly than 60 cm⁻¹. A prefactor goes with the barrier as given, and so holds the zero-point term. The rate at 1 bar is the rate once there times the chance that a molecule is there, in equilibrium with an ideal gas, and free energies have each gas at 1 bar. The film needn't last at these temperatures.", "search": "The cells have 318 such bonds. The potential searched 24 at random, and 24 more whose tops or products were their cell's lowest in a quicker look at the rest. At the random ones it found a saddle at 20, products that didn't last at 2, the molecule splitting at another bond first at 1 and no path at 1. Those counts aren't DFT's.", "summary_eV": {"the lowest top over the free gas": {"r²SCAN+rVV10": 0.73, "r²SCAN": 0.85, "rev-vdW-DF2": 0.85, "PBE0-D3(BJ)": 0.62, "note": "M and X stay bonded."}, "the barrier at the bond with the lowest top": {"r²SCAN+rVV10": 0.43, "r²SCAN": 0.43, "rev-vdW-DF2": 0.47, "PBE0-D3(BJ)": 0.43, "note": "M and X stay bonded."}, "the lowest energy of reaction": {"r²SCAN+rVV10": 0.09, "r²SCAN": 0.22, "rev-vdW-DF2": 0.27, "PBE0-D3(BJ)": -0.1, "note": "H₂ might instead reduce the cations, with both H on O, which wasn't searched, and may end far lower. M and X stay bonded."}, "a typical top over the free gas": {"r²SCAN+rVV10": 1.7, "r²SCAN": 1.83, "rev-vdW-DF2": 1.79, "PBE0-D3(BJ)": 1.66, "note": "It's over 3 bonds. M and X stay bonded at 2 of them."}, "a typical barrier": {"note": "None is given at a metal, where it would mostly measure dragging a bound molecule from another cation to a crowded bond."}, "a typical energy of reaction": {"r²SCAN+rVV10": 1.1, "r²SCAN": 1.23, "rev-vdW-DF2": 1.23, "PBE0-D3(BJ)": 0.96, "note": "It's over 3 bonds. M and X stay bonded at 2 of them."}}, "methods_agree_on": {"the sign of the lowest energy of reaction": false, "the sign of a typical energy of reaction": true, "the order of the bonds' tops": true, "the order of their energies of reaction": true}, "bonds": [{"cell": 1, "atoms_M_and_X": [89, 15], "chosen_for": "being typical", "outcome": "The path has one saddle. The products' lowest form is 0.14 eV under the path's own end. M and X stay bonded in the products.", "over_the_free_gas_and_the_bare_film_eV": {"before the top": {"r²SCAN+rVV10": -0.15, "r²SCAN": -0.03, "rev-vdW-DF2": -0.09, "PBE0-D3(BJ)": -0.17}, "top": {"r²SCAN+rVV10": 1.75, "r²SCAN": 1.89, "rev-vdW-DF2": 1.87, "PBE0-D3(BJ)": 1.72}, "products": {"r²SCAN+rVV10": 1.37, "r²SCAN": 1.5, "rev-vdW-DF2": 1.5, "PBE0-D3(BJ)": 1.2}}, "barrier_eV": {"r²SCAN+rVV10": 1.9, "r²SCAN": 1.92, "rev-vdW-DF2": 1.96, "PBE0-D3(BJ)": 1.89}, "r²SCAN+rVV10": {"zero-point_energies_to_add_eV": {"before the top": 0.11, "top": 0.1, "products": 0.23}, "top's_imaginary_wavenumber_with_the_rest_of_the_film_held_per_cm": 870, "bare_film": {"M's_neighbours_Å": "O 1.75, O 1.80, O 1.84, O 1.90", "X's_neighbours_Å": "Ti 1.80, Sr 2.44, Sr 2.45, Sr 2.77, Sr 3.11", "angles_at_X_from_M_degrees": [83, 86, 106, 120], "distances_Å": {"M–X": 1.8}, "Bader_charges": {"M": 2.15, "X": -1.31}, "gap_at_Γ_eV": {"r²SCAN+rVV10": 3.48, "PBE0-D3(BJ)": 5.5}}, "before the top": {"distances_Å": {"M–X": 1.81, "M–Y": 5.31, "Y–H": 0.75, "X–H": 2.98}, "Bader_charges": {"M": 2.15, "X": -1.31, "Y": 0.0, "H": -0.02}, "Y's_neighbours_Å": "H 0.75", "gap_at_Γ_eV": {"r²SCAN+rVV10": 3.49, "PBE0-D3(BJ)": 5.49}}, "top": {"distances_Å": {"M–X": 1.94, "M–Y": 2.18, "Y–H": 1.08, "X–H": 1.18}, "Bader_charges": {"M": 2.17, "X": -1.29, "Y": -0.5, "H": 0.39}, "other_bonds_changed": {"made": {"O–Ti": 1, "O–Sr": 1, "Sr–H(Y)": 1}, "parted": {"O–Sr": 1}}, "gap_at_Γ_eV": {"r²SCAN+rVV10": 3.18, "PBE0-D3(BJ)": 5.17}}, "products": {"distances_Å": {"M–X": 2.03, "M–Y": 1.85, "Y–H": 3.37, "X–H": 0.99}, "Bader_charges": {"M": 2.16, "X": -1.35, "Y": -0.6, "H": 0.59}, "Y's_neighbours_Å": "Ti 1.85, Sr 2.45, Sr 2.47", "other_bonds_changed": {"made": {"O–Ti": 1, "O–Sr": 1, "Sr–H(Y)": 2}, "parted": {"O–Sr": 3}}, "gap_at_Γ_eV": {"r²SCAN+rVV10": 3.1, "PBE0-D3(BJ)": 5.11}}, "atoms_about_M_at_the_top_Å": "Ti(M) 0.00 0.00 0.00; O -0.22 0.97 -1.43; O -1.62 -0.78 0.40; O 0.35 1.18 1.42; O(X) 0.86 -1.63 -0.61; H(H) 1.63 -0.76 -0.80; H(Y) 2.08 0.21 -0.62; O 1.11 -1.39 2.37; Sr -0.46 -3.00 1.39; Sr -0.19 -1.93 -2.85; O 3.10 0.33 1.66; Sr 2.02 1.52 -2.59; Sr 3.05 -2.01 0.73", "rates": {"25 °C": {"log10_prefactor_per_s": 12.6, "log10_rate_once_there_per_s": -19.5, "log10_rate_at_1_bar_per_s": -23.7, "its_range_over_the_methods": [-26.1, -23.2], "free_energy_of_reaction_eV": 1.9}, "400 °C": {"log10_prefactor_per_s": 12.2, "log10_rate_once_there_per_s": -2.0, "log10_rate_at_1_bar_per_s": -6.9, "its_range_over_the_methods": [-7.9, -6.6], "free_energy_of_reaction_eV": 2.4}, "900 °C": {"log10_prefactor_per_s": 12.0, "log10_rate_once_there_per_s": 3.9, "log10_rate_at_1_bar_per_s": -1.2, "its_range_over_the_methods": [-1.7, -1.0], "free_energy_of_reaction_eV": 3.07}}}}, {"cell": 1, "atoms_M_and_X": [96, 50], "chosen_for": "being typical", "outcome": "The path has one saddle. The molecule rests on another atom than M, and the barrier includes its move from there, where it may split more easily. The products' lowest form is 0.55 eV under the path's own end. M and X stay bonded in the products.", "over_the_free_gas_and_the_bare_film_eV": {"before the top": {"r²SCAN+rVV10": 0.53, "r²SCAN": 0.64, "rev-vdW-DF2": 0.61, "PBE0-D3(BJ)": 0.46}, "top": {"r²SCAN+rVV10": 1.6, "r²SCAN": 1.72, "rev-vdW-DF2": 1.68, "PBE0-D3(BJ)": 1.55}, "products": {"r²SCAN+rVV10": 0.74, "r²SCAN": 0.86, "rev-vdW-DF2": 0.86, "PBE0-D3(BJ)": 0.58}}, "barrier_eV": {"r²SCAN+rVV10": 1.07, "r²SCAN": 1.08, "rev-vdW-DF2": 1.07, "PBE0-D3(BJ)": 1.09}, "r²SCAN+rVV10": {"zero-point_energies_to_add_eV": {"before the top": 0.17, "top": 0.09, "products": 0.21}, "top's_imaginary_wavenumber_with_the_rest_of_the_film_held_per_cm": 949, "bare_film": {"M's_neighbours_Å": "O 1.74, O 1.89, O 1.93, O 1.95, O 2.16", "X's_neighbours_Å": "Ti 1.74, Sr 2.57, Sr 2.57, Sr 3.12", "angles_at_X_from_M_degrees": [111, 127, 142], "distances_Å": {"M–X": 1.74}, "Bader_charges": {"M": 2.26, "X": -1.2}, "gap_at_Γ_eV": {"r²SCAN+rVV10": 3.48, "PBE0-D3(BJ)": 5.5}}, "before the top": {"distances_Å": {"M–X": 1.75, "M–Y": 3.14, "Y–H": 0.76, "X–H": 2.17}, "Bader_charges": {"M": 2.26, "X": -1.2, "Y": 0.05, "H": -0.09}, "Y's_neighbours_Å": "H 0.76, Sr 2.44, Sr 2.58", "other_bonds_changed": {"made": {"Sr–H(Y)": 2}, "parted": {"O–Sr": 1}}, "gap_at_Γ_eV": {"r²SCAN+rVV10": 3.42, "PBE0-D3(BJ)": 5.44}}, "top": {"distances_Å": {"M–X": 1.88, "M–Y": 2.07, "Y–H": 1.07, "X–H": 1.18}, "Bader_charges": {"M": 2.29, "X": -1.21, "Y": -0.46, "H": 0.36}, "other_bonds_changed": {"made": {"Sr–H(Y)": 1}}, "gap_at_Γ_eV": {"r²SCAN+rVV10": 2.98, "PBE0-D3(BJ)": 4.86}}, "products": {"distances_Å": {"M–X": 1.97, "M–Y": 1.79, "Y–H": 3.26, "X–H": 0.99}, "Bader_charges": {"M": 2.27, "X": -1.34, "Y": -0.55, "H": 0.62}, "Y's_neighbours_Å": "Ti 1.79, Sr 2.40", "other_bonds_changed": {"made": {"Sr–H(Y)": 1}, "parted": {"O(X)–Sr": 1}}, "gap_at_Γ_eV": {"r²SCAN+rVV10": 3.26, "PBE0-D3(BJ)": 5.2}}, "atoms_about_M_at_the_top_Å": "Ti(M) 0.00 0.00 0.00; O -1.55 -0.93 -0.49; O(X) -0.56 1.62 0.78; H(H) 0.60 1.72 0.56; O 0.13 -0.83 1.74; O 1.46 -1.12 -0.61; H(Y) 1.55 1.35 0.24; O -0.08 0.94 -1.90; O -3.38 0.75 1.06; Sr -0.99 3.44 -0.93; Sr 2.21 2.84 2.15; Sr -1.46 3.33 2.65; O 3.88 2.36 -0.18; O 0.43 4.38 1.20", "rates": {"25 °C": {"log10_prefactor_per_s": 13.9, "log10_rate_once_there_per_s": -4.1, "log10_rate_at_1_bar_per_s": -21.0, "its_range_over_the_methods": [-23.1, -20.3], "free_energy_of_reaction_eV": 1.26}, "400 °C": {"log10_prefactor_per_s": 13.2, "log10_rate_once_there_per_s": 5.3, "log10_rate_at_1_bar_per_s": -5.6, "its_range_over_the_methods": [-6.6, -5.3], "free_energy_of_reaction_eV": 1.76}, "900 °C": {"log10_prefactor_per_s": 13.0, "log10_rate_once_there_per_s": 8.4, "log10_rate_at_1_bar_per_s": -0.4, "its_range_over_the_methods": [-0.9, -0.2], "free_energy_of_reaction_eV": 2.43}}}}, {"cell": 1, "atoms_M_and_X": [97, 33], "chosen_for": "a low top", "outcome": "The path has one saddle. The molecule rests on another atom than M, and the barrier includes its move from there, where it may split more easily. M and X stay bonded in the products.", "over_the_free_gas_and_the_bare_film_eV": {"before the top": {"r²SCAN+rVV10": 0.35, "r²SCAN": 0.46, "rev-vdW-DF2": 0.39, "PBE0-D3(BJ)": 0.33}, "top": {"r²SCAN+rVV10": 0.76, "r²SCAN": 0.88, "rev-vdW-DF2": 0.82, "PBE0-D3(BJ)": 0.74}, "products": {"r²SCAN+rVV10": 0.26, "r²SCAN": 0.38, "rev-vdW-DF2": 0.38, "PBE0-D3(BJ)": 0.11}}, "barrier_eV": {"r²SCAN+rVV10": 0.42, "r²SCAN": 0.42, "rev-vdW-DF2": 0.43, "PBE0-D3(BJ)": 0.41}, "r²SCAN+rVV10": {"zero-point_energies_to_add_eV": {"before the top": 0.19, "top": 0.12, "products": 0.23}, "top's_imaginary_wavenumber_with_the_rest_of_the_film_held_per_cm": 826, "bare_film": {"M's_neighbours_Å": "O 1.79, O 1.80, O 1.88, O 2.02, O 2.04", "X's_neighbours_Å": "Ti 1.79, Sr 2.52, Sr 2.58, Sr 2.67", "angles_at_X_from_M_degrees": [108, 119, 131], "distances_Å": {"M–X": 1.79}, "Bader_charges": {"M": 2.2, "X": -1.27}, "gap_at_Γ_eV": {"r²SCAN+rVV10": 3.48, "PBE0-D3(BJ)": 5.5}}, "before the top": {"distances_Å": {"M–X": 1.94, "M–Y": 2.26, "Y–H": 0.76, "X–H": 2.12}, "Bader_charges": {"M": 2.2, "X": -1.3, "Y": -0.04, "H": 0.01}, "Y's_neighbours_Å": "H 0.76, Sr 2.48", "other_bonds_changed": {"made": {"O(X)–Sr": 1, "O(X)–Ti": 1, "O–Sr": 1, "Sr–H(Y)": 1}, "parted": {"O–Sr": 2, "O(X)–Sr": 2}}, "gap_at_Γ_eV": {"r²SCAN+rVV10": 3.34, "PBE0-D3(BJ)": 5.36}}, "top": {"distances_Å": {"M–X": 2.07, "M–Y": 2.02, "Y–H": 0.96, "X–H": 1.31}, "Bader_charges": {"M": 2.2, "X": -1.29, "Y": -0.42, "H": 0.34}, "other_bonds_changed": {"made": {"O(X)–Sr": 1, "O(X)–Ti": 1, "O–Sr": 1, "Sr–H(Y)": 1}, "parted": {"O(X)–Sr": 2, "O–Sr": 1}}, "gap_at_Γ_eV": {"r²SCAN+rVV10": 3.36, "PBE0-D3(BJ)": 5.35}}, "products": {"distances_Å": {"M–X": 2.15, "M–Y": 1.81, "Y–H": 2.16, "X–H": 0.99}, "Bader_charges": {"M": 2.19, "X": -1.37, "Y": -0.58, "H": 0.61}, "Y's_neighbours_Å": "Ti 1.81, Sr 2.39, Sr 2.65", "other_bonds_changed": {"made": {"O(X)–Sr": 1, "O(X)–Ti": 1, "O–Sr": 1, "Sr–H(Y)": 1}, "parted": {"O(X)–Sr": 2, "O–Sr": 1}}, "gap_at_Γ_eV": {"r²SCAN+rVV10": 3.19, "PBE0-D3(BJ)": 5.1}}, "atoms_about_M_at_the_top_Å": "Ti(M) 0.00 0.00 0.00; O -1.63 0.69 -0.23; O 0.62 0.67 -1.57; O 0.93 1.03 1.32; H(H) 0.29 -1.84 -0.55; H(Y) -0.66 -1.82 -0.57; O(X) 1.50 -1.40 -0.27; O -0.68 -0.94 1.80; Ti 0.87 -0.28 2.79; Ti 2.14 -0.54 -2.07; O 3.12 0.89 -0.98; O 0.79 -1.98 -2.76; Sr 3.62 -0.45 0.99; Sr -1.97 -3.33 1.35; Sr 1.79 -3.72 0.70; O -3.18 -2.77 -0.54; Sr -1.50 -3.18 -2.42; O 3.71 -1.55 -2.02; O -0.31 -4.68 -0.62", "rates": {"25 °C": {"log10_prefactor_per_s": 13.8, "log10_rate_once_there_per_s": 6.7, "log10_rate_at_1_bar_per_s": -7.5, "its_range_over_the_methods": [-9.5, -7.1], "free_energy_of_reaction_eV": 0.79}, "400 °C": {"log10_prefactor_per_s": 13.2, "log10_rate_once_there_per_s": 10.1, "log10_rate_at_1_bar_per_s": 0.2, "its_range_over_the_methods": [-0.7, 0.3], "free_energy_of_reaction_eV": 1.3}, "900 °C": {"log10_prefactor_per_s": 12.9, "log10_rate_once_there_per_s": 11.2, "log10_rate_at_1_bar_per_s": 2.8, "its_range_over_the_methods": [2.3, 2.9], "free_energy_of_reaction_eV": 1.97}}}}, {"cell": 1, "atoms_M_and_X": [102, 42], "chosen_for": "being typical", "outcome": "The path has one saddle. The molecule rests on another atom than M, and the barrier includes its move from there, where it may split more easily. With the rest of the film held, the reacting atoms have no unstable vibration at the top, so their softest stands in for it, and any rate is rougher. The products' lowest form is 0.09 eV under the path's own end.", "over_the_free_gas_and_the_bare_film_eV": {"before the top": {"r²SCAN+rVV10": 0.51, "r²SCAN": 0.62, "rev-vdW-DF2": 0.58, "PBE0-D3(BJ)": 0.48}, "top": {"r²SCAN+rVV10": 1.76, "r²SCAN": 1.87, "rev-vdW-DF2": 1.83, "PBE0-D3(BJ)": 1.71}, "products": {"r²SCAN+rVV10": 1.21, "r²SCAN": 1.33, "rev-vdW-DF2": 1.31, "PBE0-D3(BJ)": 1.1}}, "barrier_eV": {"r²SCAN+rVV10": 1.26, "r²SCAN": 1.25, "rev-vdW-DF2": 1.24, "PBE0-D3(BJ)": 1.24}, "r²SCAN+rVV10": {"zero-point_energies_to_add_eV": {"before the top": 0.19, "top": 0.16, "products": 0.22}, "bare_film": {"M's_neighbours_Å": "O 1.79, O 1.83, O 1.89, O 1.99, O 2.06", "X's_neighbours_Å": "Ti 1.90, Ti 1.99, Sr 2.58, Sr 2.71", "angles_at_X_from_M_degrees": [86, 97, 101], "distances_Å": {"M–X": 1.99}, "Bader_charges": {"M": 2.22, "X": -1.3}, "gap_at_Γ_eV": {"r²SCAN+rVV10": 3.48, "PBE0-D3(BJ)": 5.5}}, "before the top": {"distances_Å": {"M–X": 2.01, "M–Y": 4.17, "Y–H": 0.75, "X–H": 3.85}, "Bader_charges": {"M": 2.22, "X": -1.3, "Y": -0.03, "H": 0.01}, "Y's_neighbours_Å": "H 0.75, Sr 2.60, Sr 2.64, Sr 2.65", "gap_at_Γ_eV": {"r²SCAN+rVV10": 3.44, "PBE0-D3(BJ)": 5.45}}, "top": {"distances_Å": {"M–X": 3.29, "M–Y": 2.25, "Y–H": 0.85, "X–H": 1.38}, "Bader_charges": {"M": 2.15, "X": -1.25, "Y": -0.36, "H": 0.28}, "other_bonds_changed": {"made": {"O(X)–Sr": 1, "Sr–H(Y)": 2}}, "gap_at_Γ_eV": {"r²SCAN+rVV10": 3.22, "PBE0-D3(BJ)": 5.11}}, "products": {"distances_Å": {"M–X": 3.72, "M–Y": 1.84, "Y–H": 3.41, "X–H": 0.99}, "Bader_charges": {"M": 2.17, "X": -1.34, "Y": -0.58, "H": 0.62}, "Y's_neighbours_Å": "Ti 1.84, Sr 2.50, Sr 2.50", "other_bonds_changed": {"made": {"O–Sr": 1, "O(X)–Sr": 1, "O–Ti": 1, "Sr–H(Y)": 2}, "parted": {"O–Sr": 2, "O(X)–Sr": 1}}, "gap_at_Γ_eV": {"r²SCAN+rVV10": 2.99, "PBE0-D3(BJ)": 4.84}}, "atoms_about_M_at_the_top_Å": "Ti(M) 0.00 0.00 0.00; O 0.79 -1.02 -1.23; O 0.50 -0.71 1.60; O -1.62 0.86 -0.03; O 1.21 1.39 0.34; H(Y) -0.72 -2.12 0.23; H(H) -1.50 -1.95 -0.07; Ti 1.48 0.89 2.13; O -0.98 0.78 -2.71; Sr 1.62 -2.78 0.56; O(X) -2.78 -1.69 -0.48; Sr -0.88 -2.21 -2.50; Ti -3.58 -0.05 -0.31; Sr -2.27 -2.10 2.18; O -3.93 0.33 1.40; O 0.31 -3.99 -1.27; O -3.09 -1.09 -3.40; O -1.38 -4.59 1.14; O -2.36 -4.31 -1.79; O -5.20 -0.67 -0.90; Sr -4.36 -2.70 -2.20", "rates": {"25 °C": {"log10_prefactor_per_s": 13.3, "log10_rate_once_there_per_s": -7.9, "log10_rate_at_1_bar_per_s": -25.0, "its_range_over_the_methods": [-26.7, -24.1], "free_energy_of_reaction_eV": 1.73}, "400 °C": {"log10_prefactor_per_s": 13.0, "log10_rate_once_there_per_s": 3.6, "log10_rate_at_1_bar_per_s": -7.5, "its_range_over_the_methods": [-8.3, -7.1], "free_energy_of_reaction_eV": 2.22}, "900 °C": {"log10_prefactor_per_s": 12.8, "log10_rate_once_there_per_s": 7.4, "log10_rate_at_1_bar_per_s": -1.6, "its_range_over_the_methods": [-2.0, -1.3], "free_energy_of_reaction_eV": 2.88}}}}, {"cell": 2, "atoms_M_and_X": [102, 32], "chosen_for": "low products", "outcome": "The path has one saddle. The molecule rests on another atom than M, and the barrier includes its move from there, where it may split more easily. The products' lowest form is 0.33 eV under the path's own end. M and X stay bonded in the products.", "over_the_free_gas_and_the_bare_film_eV": {"before the top": {"r²SCAN+rVV10": 0.3, "r²SCAN": 0.41, "rev-vdW-DF2": 0.38, "PBE0-D3(BJ)": 0.2}, "top": {"r²SCAN+rVV10": 1.19, "r²SCAN": 1.31, "rev-vdW-DF2": 1.3, "PBE0-D3(BJ)": 1.09}, "products": {"r²SCAN+rVV10": 0.09, "r²SCAN": 0.22, "rev-vdW-DF2": 0.27, "PBE0-D3(BJ)": -0.1}}, "barrier_eV": {"r²SCAN+rVV10": 0.9, "r²SCAN": 0.9, "rev-vdW-DF2": 0.92, "PBE0-D3(BJ)": 0.9}, "r²SCAN+rVV10": {"zero-point_energies_to_add_eV": {"before the top": 0.18, "top": 0.14, "products": 0.21}, "top's_imaginary_wavenumber_with_the_rest_of_the_film_held_per_cm": 839, "bare_film": {"M's_neighbours_Å": "O 1.77, O 1.84, O 1.96, O 1.98, O 1.98", "X's_neighbours_Å": "Ti 1.84, Sr 2.50, Sr 2.58, Sr 2.61, Sr 2.74", "angles_at_X_from_M_degrees": [89, 95, 105, 159], "distances_Å": {"M–X": 1.84}, "Bader_charges": {"M": 2.22, "X": -1.3}, "gap_at_Γ_eV": {"r²SCAN+rVV10": 3.64, "PBE0-D3(BJ)": 5.65}}, "before the top": {"distances_Å": {"M–X": 1.87, "M–Y": 2.41, "Y–H": 0.77, "X–H": 2.8}, "Bader_charges": {"M": 2.22, "X": -1.32, "Y": -0.06, "H": 0.02}, "Y's_neighbours_Å": "H 0.77, Sr 2.52, Sr 2.57", "other_bonds_changed": {"made": {"Sr–H(Y)": 2}}, "gap_at_Γ_eV": {"r²SCAN+rVV10": 3.62, "PBE0-D3(BJ)": 5.65}}, "top": {"distances_Å": {"M–X": 2.03, "M–Y": 2.14, "Y–H": 0.96, "X–H": 1.3}, "Bader_charges": {"M": 2.24, "X": -1.29, "Y": -0.43, "H": 0.29}, "other_bonds_changed": {"made": {"Sr–H(Y)": 2}}, "gap_at_Γ_eV": {"r²SCAN+rVV10": 3.62, "PBE0-D3(BJ)": 5.55}}, "products": {"distances_Å": {"M–X": 2.3, "M–Y": 1.97, "Y–H": 3.06, "X–H": 0.97}, "Bader_charges": {"M": 2.23, "X": -1.37, "Y": -0.66, "H": 0.59}, "Y's_neighbours_Å": "Ti 1.97, Sr 2.35, Sr 2.40", "other_bonds_changed": {"made": {"O–Sr": 1, "Sr–H(Y)": 2}, "parted": {"O–Ti": 1}}, "gap_at_Γ_eV": {"r²SCAN+rVV10": 3.43, "PBE0-D3(BJ)": 5.33}}, "atoms_about_M_at_the_top_Å": "Ti(M) 0.00 0.00 0.00; O 0.65 -1.45 0.76; O -0.59 -0.41 -1.75; H(H) -0.26 1.89 0.36; O 1.74 0.83 -0.29; O -1.89 -0.24 0.47; O(X) -0.05 1.35 1.52; H(Y) -0.49 2.00 -0.57; Sr 1.69 -0.13 2.71; Sr -2.41 2.48 0.69; Sr 1.86 2.97 1.00; Sr -0.11 3.07 -2.87; O 0.43 4.29 -0.69; Sr -0.68 2.38 3.86; O -0.52 4.13 1.94", "rates": {"25 °C": {"log10_prefactor_per_s": 13.4, "log10_rate_once_there_per_s": -1.8, "log10_rate_at_1_bar_per_s": -15.0, "its_range_over_the_methods": [-17.0, -13.3], "free_energy_of_reaction_eV": 0.61}, "400 °C": {"log10_prefactor_per_s": 13.0, "log10_rate_once_there_per_s": 6.3, "log10_rate_at_1_bar_per_s": -3.1, "its_range_over_the_methods": [-4.0, -2.3], "free_energy_of_reaction_eV": 1.1}, "900 °C": {"log10_prefactor_per_s": 12.8, "log10_rate_once_there_per_s": 8.9, "log10_rate_at_1_bar_per_s": 1.0, "its_range_over_the_methods": [0.5, 1.4], "free_energy_of_reaction_eV": 1.74}}}}, {"cell": 2, "atoms_M_and_X": [102, 34], "chosen_for": "a low top", "outcome": "The path has one saddle. The molecule rests on another atom than M, and the barrier includes its move from there, where it may split more easily. The products' lowest form is 0.10 eV under the path's own end. M and X stay bonded in the products.", "over_the_free_gas_and_the_bare_film_eV": {"before the top": {"r²SCAN+rVV10": 0.3, "r²SCAN": 0.41, "rev-vdW-DF2": 0.38, "PBE0-D3(BJ)": 0.2}, "top": {"r²SCAN+rVV10": 0.73, "r²SCAN": 0.85, "rev-vdW-DF2": 0.85, "PBE0-D3(BJ)": 0.62}, "products": {"r²SCAN+rVV10": 0.24, "r²SCAN": 0.35, "rev-vdW-DF2": 0.36, "PBE0-D3(BJ)": 0.01}}, "barrier_eV": {"r²SCAN+rVV10": 0.43, "r²SCAN": 0.43, "rev-vdW-DF2": 0.47, "PBE0-D3(BJ)": 0.43}, "r²SCAN+rVV10": {"zero-point_energies_to_add_eV": {"before the top": 0.19, "top": 0.11, "products": 0.21}, "top's_imaginary_wavenumber_with_the_rest_of_the_film_held_per_cm": 361, "bare_film": {"M's_neighbours_Å": "O 1.77, O 1.84, O 1.96, O 1.98, O 1.98", "X's_neighbours_Å": "Ti 1.96, Ti 1.98, Ti 2.18, Sr 3.15", "angles_at_X_from_M_degrees": [96, 107, 156], "distances_Å": {"M–X": 1.98}, "Bader_charges": {"M": 2.22, "X": -1.32}, "gap_at_Γ_eV": {"r²SCAN+rVV10": 3.64, "PBE0-D3(BJ)": 5.65}}, "before the top": {"distances_Å": {"M–X": 1.98, "M–Y": 2.65, "Y–H": 0.77, "X–H": 2.17}, "Bader_charges": {"M": 2.22, "X": -1.27, "Y": 0.03, "H": -0.07}, "Y's_neighbours_Å": "H 0.77, Sr 2.44, Sr 2.49", "other_bonds_changed": {"made": {"Sr–H(Y)": 2}}, "gap_at_Γ_eV": {"r²SCAN+rVV10": 3.61, "PBE0-D3(BJ)": 5.64}}, "top": {"distances_Å": {"M–X": 2.12, "M–Y": 2.22, "Y–H": 1.05, "X–H": 1.18}, "Bader_charges": {"M": 2.21, "X": -1.27, "Y": -0.52, "H": 0.41}, "other_bonds_changed": {"made": {"Sr–H(Y)": 2}}, "gap_at_Γ_eV": {"r²SCAN+rVV10": 3.6, "PBE0-D3(BJ)": 5.62}}, "products": {"distances_Å": {"M–X": 2.25, "M–Y": 2.02, "Y–H": 3.12, "X–H": 0.99}, "Bader_charges": {"M": 2.21, "X": -1.32, "Y": -0.67, "H": 0.62}, "Y's_neighbours_Å": "Ti 2.02, Sr 2.43, Sr 2.48", "other_bonds_changed": {"made": {"O(X)–Sr": 1, "Sr–H(Y)": 2}, "parted": {"O(X)–Ti": 1}}, "gap_at_Γ_eV": {"r²SCAN+rVV10": 3.51, "PBE0-D3(BJ)": 5.44}}, "atoms_about_M_at_the_top_Å": "Ti(M) 0.00 0.00 0.00; O 0.66 -1.50 0.66; O -0.05 1.17 1.40; O 1.73 0.74 -0.51; O -1.92 -0.35 0.24; H(H) -0.63 0.69 -1.85; O(X) -0.62 -0.48 -1.98; H(Y) -0.65 1.62 -1.36; Ti -2.84 -0.57 -1.39; Sr -2.18 2.38 0.40; O -2.26 -2.73 -1.30; O -3.59 1.06 -1.48; Ti -0.96 -0.76 -3.86; O 0.39 4.15 -0.93; Sr -0.11 3.04 -3.26; O -2.87 -0.92 -3.32; O -0.99 0.93 -4.28", "rates": {"25 °C": {"log10_prefactor_per_s": 14.0, "log10_rate_once_there_per_s": 6.7, "log10_rate_at_1_bar_per_s": -6.6, "its_range_over_the_methods": [-8.7, -4.8], "free_energy_of_reaction_eV": 0.76}, "400 °C": {"log10_prefactor_per_s": 13.2, "log10_rate_once_there_per_s": 10.0, "log10_rate_at_1_bar_per_s": 0.6, "its_range_over_the_methods": [-0.3, 1.4], "free_energy_of_reaction_eV": 1.26}, "900 °C": {"log10_prefactor_per_s": 13.0, "log10_rate_once_there_per_s": 11.1, "log10_rate_at_1_bar_per_s": 3.1, "its_range_over_the_methods": [2.5, 3.5], "free_energy_of_reaction_eV": 1.94}}}}], "run_times": ["r²SCAN+rVV10 relaxation of the film alone, in VASP, 3 runs (105 atoms): 381 to 503 s each on 16 vCPUs (AMD EPYC, Intel Xeon).", "a search for the reaction's paths with the learned potential PET-MAD and D3(BJ), 3 runs (107 atoms): 4,319 to 7,648 s each on 8 vCPUs (AMD EPYC).", "r²SCAN+rVV10 search for the saddle and its two sides, in VASP, with the learned potential PET-MAD choosing the steps, 6 runs (107 atoms): 3,152 to 7,978 s each on 16 vCPUs (AMD EPYC, Intel Xeon).", "r²SCAN+rVV10 relaxation of the products, in VASP, with the learned potential PET-MAD choosing the steps, 6 runs (107 atoms): 481 to 1,238 s each on 16 vCPUs (AMD EPYC, Intel Xeon).", "single points in r²SCAN+rVV10, then rev-vdW-DF2, then r²SCAN, then PBE0-D3(BJ), in VASP, 21 runs (2 to 107 atoms): 162 to 7,235 s each on 16 vCPUs (AMD EPYC, Intel Xeon).", "r²SCAN+rVV10 vibrations of the reacting atoms, by finite differences, in VASP, 24 runs (105 to 107 atoms): 1,507 to 4,671 s each on 16 vCPUs (AMD EPYC, Intel Xeon).", "r²SCAN+rVV10 single points with no spin, opposed spins and as a triplet, in VASP, 12 runs (107 atoms): 1,213 to 4,908 s each on 16 vCPUs (AMD EPYC, Intel Xeon).", "r²SCAN+rVV10 relaxation of the film once the gas is taken out, in VASP, with the learned potential PET-MAD choosing the steps, 6 runs (105 atoms): 587 to 1,733 s each on 16 vCPUs (AMD EPYC).", "r²SCAN+rVV10 relaxation and vibrations of the free gas, in VASP (2 atoms): 198 s on 16 vCPUs (AMD EPYC)."]}